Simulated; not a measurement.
{"material": "amorphous SiO₂/largely crystalline HfO₂ with an oxide layer of 50% Al and 50% Y", "family": "dipole layers between amorphous silica and largely crystalline hafnia", "design": {"dopant": "Y", "codopant": "Al", "share": 50}, "added_cations_1e14_per_cm2": {"Al": 3.63, "Y": 3.63}, "method": "Learned potentials made this structure. NEP89 quenched the two films, and PET-MAD relaxed them, and then, with every mass set to 25 u, melted the middle of the stack at 5000 K, held it at 3200 K for 4.5 ps, cooled it to 1400 K in 9 ps and then to 100 K, and relaxed it. r²SCAN at 500 eV (PAW, Γ point, dipole correction) then relaxed it for up to 12 steps, towards 0.12 eV/Å. Atoms tagged 0 stayed where the potentials put them, and those tagged 2 moved as one body. The undoped stacks' and crystalline oxides' values were calculated beforehand in the DFT code, with the same PAW files. A threshold shift is the vacuum step of a blank, which is the same stack with a layer of HfO₂, less this stack's.", "check_against_measurements": "This method missed its check: for six elements, differences between mean shifts were 0.32 V off, where 0.25 was allowed and predicting no change gives 0.44. That supports a large change's direction, and not its size. The other quantities are unchecked. Measured with Al alone, in other stacks: +40 mV for each 10¹⁴/cm² (Suarez-Segovia et al., IEEE Electron Device Letters), and +0.12 V for 0.56 nm of its oxide (Zheng et al., IEEE Transactions on Electron Devices, 2022). Measured with Y alone, in other stacks: −0.14 V for 0.1 nm of its oxide, and −0.22 V for 0.7 nm (Zheng et al., IEEE Transactions on Electron Devices, 2022).", "limits": "There is no silicon channel, gate metal or fixed charge, and the layer was put at the interface by hand. The potentials have no explicit long-range electrostatics. PET-MAD's energies favour large dipoles more than r²SCAN's do, so it probably exaggerates differences between layers. The slab's free faces can set its gap. The melt's height is fixed by an assumed volume for each oxide, which the added thickness mostly repeats.", "note": "This is one small glass. Its step scatters from glass to glass by 0.6 to 1.2 V, depending on the layer, so only the mean of many is a prediction. A state's shares are as the DFT code divides it among the atoms, and another division would give other shares.", "zero_of_the_shifts": "The blank only adds HfO₂ to HfO₂, which should shift nothing, yet its vacuum step lies 0.26 ± 0.05 V from that of the stack with no layer, for an unknown cause. So the zero of these shifts is unsure by about that much, and those from the blank were mostly more negative than the measured ones. This layer's mean shift is negative from the blank and positive from the stack with no layer, so the calculation doesn't show which way it moves a threshold.", "threshold_shift_of_all_cells_V": {"mean": -0.181, "standard_error": 0.07, "cells": 128, "mean_from_the_stack_with_no_layer": 0.084}, "r2SCAN": {"vacuum_step_hafnia_less_silica_eV": -2.15, "slab_gap_eV": 3.744, "highest_filled_state_shares": {"O": 0.93, "Si": 0.02, "Hf": 0.0, "Al": 0.0, "Y": 0.05}, "lowest_empty_state_shares": {"O": 0.39, "Si": 0.0, "Hf": 0.61, "Al": 0.0, "Y": 0.0}, "threshold_shift_V": 0.656, "largest_force_left_eV_per_angstrom": 0.101, "dopants": {"Al": {"effective_coordination_number": 3.92, "oxygen_bond_angstrom": 1.754, "share_of_its_oxygens_on_Si": 0.62, "share_of_its_oxygens_on_Hf": 0.31}, "Y": {"effective_coordination_number": 4.47, "oxygen_bond_angstrom": 2.208, "share_of_its_oxygens_on_Si": 0.44, "share_of_its_oxygens_on_Hf": 0.5}}, "Si_O_Si_bridges": 39, "oxygens_on_one_Si": 18, "O_O_bonds": 0}, "HSE06_on_that_structure": {"vacuum_step_hafnia_less_silica_eV": -2.317, "slab_gap_eV": 4.725}, "structure_from_the_learned_potentials": {"cell_angstrom": [10.5, 10.5, 29.0], "elements": "O Si Si O O Si Si O O Si O O Si O O O O O Si O O O O O O O O O Si O O Si O O O Si Si O O O Si O O O Si O O Si O O Si Si Si O Si O O O O Si O O Si Si Si O Si Si O O O O Hf Hf O Hf Hf O O O Hf Hf O O O O O O O O O O Hf O O O Hf Hf Hf O O O O O O Hf O Hf O O O O O O O O O Hf Hf Hf O O O Hf O O O Hf O O Hf Hf Hf O O Hf O O Hf O O Hf O Hf O O O O O Al Al Al Al Y O O Y O O O Y Y O O", "tags": "10001011111010010011000010101010111011110000100001011100011010100010011012111211221212221212222112122111222112121122222121111112121121222211112211111111111111111111", "positions_angstrom": [[10.142, 0.106, 10.004], [2.773, 7.508, 6.204], [5.548, 6.995, 7.008], [3.584, 1.217, 7.949], [2.528, 1.976, 10.284], [3.217, 6.475, 8.714], [10.135, 4.644, 10.657], [6.602, 0.387, 17.199], [3.445, 10.007, 9.989], [5.564, 1.797, 13.333], [7.562, 2.596, 9.404], [2.497, 7.604, 7.803], [6.401, 0.658, 18.795], [8.548, 8.969, 6.046], [0.393, 4.509, 6.782], [10.241, 9.276, 12.468], [6.854, 7.806, 7.52], [10.115, 5.268, 9.145], [3.684, 1.09, 9.548], [5.483, 8.426, 14.89], [9.142, 8.653, 8.616], [6.147, 5.694, 6.246], [2.276, 0.732, 5.816], [8.913, 0.657, 7.583], [0.914, 5.35, 11.436], [10.33, 0.14, 5.439], [0.925, 0.97, 12.089], [8.212, 4.478, 7.49], [10.091, 0.18, 11.613], [4.796, 1.503, 5.666], [0.164, 3.068, 10.544], [2.027, 4.667, 6.736], [3.177, 7.181, 10.193], [7.543, 9.113, 12.185], [5.031, 1.923, 9.901], [0.05, 9.358, 9.036], [6.001, 3.208, 9.546], [6.34, 9.92, 19.881], [8.728, 0.902, 12.022], [1.234, 10.471, 14.598], [6.69, 4.342, 6.947], [7.545, 0.778, 5.322], [4.416, 7.71, 6.052], [2.776, 3.269, 6.326], [7.384, 0.076, 11.51], [5.593, 3.934, 8.089], [2.401, 5.958, 5.768], [9.656, 5.201, 7.598], [9.346, 6.672, 6.987], [8.613, 3.394, 14.498], [8.824, 0.057, 6.051], [1.367, 2.336, 11.301], [2.61, 8.675, 10.575], [1.086, 8.572, 9.98], [1.202, 10.078, 6.144], [2.55, 5.073, 8.224], [4.798, 6.534, 8.368], [8.808, 4.762, 11.491], [3.43, 5.028, 12.232], [6.364, 1.635, 6.08], [5.815, 4.318, 10.688], [6.475, 1.238, 7.662], [5.484, 6.759, 14.662], [3.366, 1.736, 6.433], [7.773, 1.135, 8.645], [0.888, 9.844, 7.734], [1.917, 4.844, 12.596], [8.456, 7.984, 7.312], [6.737, 3.186, 5.834], [8.901, 9.209, 14.934], [7.426, 0.072, 9.868], [1.851, 8.677, 5.55], [3.075, 0.613, 18.146], [4.676, 2.253, 23.252], [6.776, 6.118, 15.447], [8.272, 3.548, 19.443], [1.162, 8.716, 19.445], [2.925, 1.104, 23.676], [8.279, 6.407, 18.307], [8.584, 9.347, 18.159], [2.923, 10.17, 22.148], [6.428, 10.169, 22.147], [1.178, 10.424, 17.991], [4.675, 3.506, 21.67], [1.305, 4.98, 18.081], [6.428, 8.796, 23.617], [9.926, 8.795, 23.628], [8.187, 8.758, 21.665], [2.795, 7.526, 19.36], [2.923, 6.357, 23.677], [4.435, 9.51, 17.773], [4.676, 0.781, 21.861], [9.923, 4.915, 22.153], [8.175, 6.034, 21.857], [6.426, 1.104, 23.675], [2.972, 10.063, 19.951], [8.082, 8.068, 19.508], [4.675, 7.503, 23.248], [9.616, 0.603, 18.535], [1.167, 8.757, 21.665], [8.178, 3.508, 21.668], [5.049, 1.573, 18.922], [6.095, 7.342, 19.134], [2.651, 2.411, 18.902], [1.174, 0.784, 21.859], [2.922, 4.916, 22.155], [4.674, 6.031, 21.862], [1.2, 3.694, 19.56], [6.402, 4.371, 19.883], [6.427, 3.545, 23.623], [3.518, 0.659, 16.055], [8.178, 0.784, 21.856], [10.169, 10.09, 20.126], [10.074, 7.482, 19.76], [1.174, 3.506, 21.672], [2.921, 8.796, 23.616], [6.425, 6.356, 23.675], [8.178, 2.251, 23.25], [6.425, 4.917, 22.152], [4.48, 3.56, 19.43], [4.676, 8.756, 21.665], [4.141, 6.231, 15.373], [2.955, 4.648, 20.137], [5.27, 10.12, 15.882], [0.906, 8.042, 14.658], [2.523, 8.844, 12.181], [0.558, 8.059, 17.474], [8.177, 7.503, 23.248], [4.461, 4.528, 17.745], [9.921, 3.543, 23.626], [10.483, 9.473, 15.998], [2.386, 1.646, 14.466], [1.172, 7.504, 23.249], [10.128, 2.444, 19.12], [9.922, 6.352, 23.677], [9.926, 10.165, 22.15], [9.925, 1.1, 23.678], [1.173, 6.032, 21.861], [4.494, 8.453, 19.537], [7.735, 3.718, 17.543], [6.158, 0.913, 12.121], [10.244, 6.263, 17.984], [2.925, 3.546, 23.628], [1.174, 2.25, 23.254], [5.802, 3.403, 13.226], [3.979, 1.457, 13.382], [9.674, 0.836, 16.534], [1.454, 5.441, 14.018], [9.169, 6.825, 13.535], [8.747, 8.53, 13.319], [5.097, 4.743, 12.213], [0.1, 6.482, 14.5], [1.323, 9.134, 13.362], [7.966, 2.134, 15.9], [2.289, 3.099, 15.647], [5.77, 6.141, 13.135], [7.864, 4.975, 13.407], [10.325, 5.853, 16.074], [6.162, 1.17, 14.754], [9.865, 4.776, 19.946], [2.56, 5.088, 16.21], [6.397, 5.6, 17.505], [1.763, 3.154, 12.693], [7.763, 1.501, 19.181]]}, "structure_after_r2SCAN": {"cell_angstrom": [10.5, 10.5, 29.0], "elements": "O Si Si O O Si Si O O Si O O Si O O O O O Si O O O O O O O O O Si O O Si O O O Si Si O O O Si O O O Si O O Si O O Si Si Si O Si O O O O Si O O Si Si Si O Si Si O O O O Hf Hf O Hf Hf O O O Hf Hf O O O O O O O O O O Hf O O O Hf Hf Hf O O O O O O Hf O Hf O O O O O O O O O Hf Hf Hf O O O Hf O O O Hf O O Hf Hf Hf O O Hf O O Hf O O Hf O Hf O O O O O Al Al Al Al Y O O Y O O O Y Y O O", "tags": "10001011111010010011000010101010111011110000100001011100011010100010011012111211221212221212222112122111222112121122222121111112121121222211112211111111111111111111", "positions_angstrom": [[10.165, 0.121, 9.994], [2.773, 7.508, 6.204], [5.548, 6.995, 7.008], [3.584, 1.217, 7.949], [2.517, 1.904, 10.26], [3.217, 6.475, 8.714], [10.12, 4.592, 10.613], [6.732, 0.234, 16.935], [3.483, 9.972, 9.96], [5.502, 1.757, 13.179], [7.563, 2.583, 9.409], [2.497, 7.604, 7.803], [6.509, 0.572, 18.5], [8.548, 8.969, 6.046], [0.393, 4.509, 6.782], [10.253, 9.208, 12.374], [6.854, 7.806, 7.52], [10.115, 5.268, 9.145], [3.7, 1.056, 9.534], [5.526, 8.411, 14.594], [9.142, 8.653, 8.616], [6.147, 5.694, 6.246], [2.276, 0.732, 5.816], [8.913, 0.657, 7.583], [0.851, 5.303, 11.466], [10.33, 0.14, 5.439], [0.899, 0.965, 12.1], [8.212, 4.478, 7.49], [10.089, 0.141, 11.602], [4.796, 1.503, 5.666], [0.172, 3.032, 10.472], [2.027, 4.667, 6.736], [3.172, 7.153, 10.199], [7.53, 9.017, 12.051], [5.027, 1.912, 9.895], [0.05, 9.358, 9.036], [6.001, 3.189, 9.523], [6.506, 9.818, 19.565], [8.708, 0.819, 12.023], [1.205, 10.327, 14.529], [6.69, 4.342, 6.947], [7.545, 0.778, 5.322], [4.416, 7.71, 6.052], [2.776, 3.269, 6.326], [7.38, 0.002, 11.448], [5.593, 3.934, 8.089], [2.401, 5.958, 5.768], [9.656, 5.201, 7.598], [9.346, 6.672, 6.987], [8.714, 3.316, 14.225], [8.824, 0.057, 6.051], [1.352, 2.296, 11.244], [2.628, 8.662, 10.554], [1.098, 8.57, 9.968], [1.202, 10.078, 6.144], [2.55, 5.073, 8.224], [4.798, 6.534, 8.368], [8.74, 4.651, 11.342], [3.398, 5.031, 12.244], [6.364, 1.635, 6.08], [5.801, 4.312, 10.64], [6.475, 1.238, 7.662], [5.62, 6.766, 14.469], [3.366, 1.736, 6.433], [7.773, 1.135, 8.645], [0.888, 9.844, 7.734], [1.888, 4.788, 12.586], [8.456, 7.984, 7.312], [6.737, 3.186, 5.834], [8.836, 9.049, 14.75], [7.446, 0.04, 9.819], [1.851, 8.677, 5.55], [3.109, 0.493, 17.831], [4.788, 2.133, 22.922], [6.979, 6.197, 15.18], [8.359, 3.536, 19.086], [1.252, 8.589, 19.136], [3.036, 0.984, 23.346], [8.325, 6.134, 18.26], [8.857, 9.125, 17.735], [3.034, 10.05, 21.819], [6.54, 10.049, 21.817], [1.221, 10.29, 17.715], [4.787, 3.386, 21.34], [1.377, 4.847, 17.689], [6.539, 8.676, 23.287], [10.037, 8.675, 23.298], [8.298, 8.638, 21.336], [2.9, 7.402, 19.086], [3.035, 6.237, 23.348], [4.504, 9.42, 17.483], [4.787, 0.661, 21.532], [10.035, 4.795, 21.823], [8.287, 5.914, 21.528], [6.538, 0.984, 23.345], [3.056, 9.946, 19.642], [8.201, 7.969, 19.186], [4.787, 7.383, 22.919], [9.696, 0.56, 18.256], [1.279, 8.637, 21.336], [8.289, 3.388, 21.339], [5.138, 1.437, 18.633], [6.179, 7.291, 18.738], [2.744, 2.29, 18.596], [1.286, 0.665, 21.53], [3.034, 4.797, 21.826], [4.786, 5.911, 21.533], [1.319, 3.596, 19.22], [6.48, 4.259, 19.596], [6.538, 3.425, 23.294], [3.557, 0.538, 15.79], [8.289, 0.664, 21.527], [10.212, 9.972, 19.808], [10.147, 7.374, 19.494], [1.286, 3.386, 21.343], [3.033, 8.677, 23.287], [6.537, 6.236, 23.346], [8.289, 2.131, 22.921], [6.537, 4.798, 21.822], [4.597, 3.404, 19.14], [4.788, 8.636, 21.336], [4.416, 6.174, 15.363], [3.069, 4.534, 19.794], [5.323, 10.051, 15.642], [0.858, 7.893, 14.543], [2.552, 8.829, 12.159], [0.745, 7.835, 17.244], [8.288, 7.383, 22.918], [4.614, 4.314, 17.427], [10.033, 3.423, 23.297], [10.374, 9.269, 15.883], [2.322, 1.506, 14.269], [1.284, 7.384, 22.92], [10.218, 2.395, 18.748], [10.034, 6.232, 23.348], [10.037, 10.045, 21.821], [10.037, 0.98, 23.348], [1.284, 5.912, 21.532], [4.575, 8.35, 19.216], [7.769, 3.613, 17.212], [6.148, 0.855, 12.013], [10.302, 6.111, 17.743], [3.037, 3.426, 23.298], [1.286, 2.13, 22.925], [5.736, 3.365, 13.137], [3.927, 1.396, 13.179], [9.712, 0.744, 16.279], [1.448, 5.322, 14.047], [9.23, 6.71, 13.258], [8.752, 8.397, 13.133], [5.06, 4.724, 12.132], [0.035, 6.356, 14.383], [1.305, 9.019, 13.304], [8.044, 2.038, 15.588], [2.319, 2.923, 15.494], [5.786, 6.118, 12.966], [7.868, 4.912, 13.237], [9.898, 5.84, 15.884], [6.137, 1.156, 14.584], [10.029, 4.677, 19.646], [2.85, 4.884, 16.032], [6.476, 5.543, 17.175], [1.762, 3.115, 12.623], [7.843, 1.452, 18.892]]}, "run_times": ["melt and quench of 2 cells with the learned potential PET-MAD, 64 runs (164 atoms): 1,967 to 5,320 s each on 4 vCPUs (AMD EPYC, Intel Xeon).", "r²SCAN relaxation, 128 runs (164 atoms): 101 to 835 s each on 16 vCPUs (AMD EPYC, Intel Xeon).", "HSE06 single point, 4 runs (164 atoms): 487 to 615 s each on 16 vCPUs (AMD EPYC)."]}